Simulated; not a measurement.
{"formula": "Y8Pd2Zn", "space_group": "C2/m", "property": "orbital make-up of the electronic states", "method": {"name": "r²SCAN, with Löwdin's projections of the states", "program": "our DFT code", "known_error": "In our tests on 61 crystals, our DFT code and VASP agreed within 0.05 eV on a centre and 1 point on a share nine times in ten, but another choice of orbitals often changes a share by 10 to 60% of itself, and typically moves a centre by 0.1 eV, or by 0.3 for an early metal's d and 0.7 for a metal's p."}, "notes": ["Our DFT code projects the states on free atoms' orbitals, made orthogonal by Löwdin's method, and our own script averages over energy, so counts and shares are approximate.", "A shell's centre is the mean energy of the middle 80% of its filled states, over all its element's atoms, and its marks are the means around their 10% and 90% points. Its count includes its share of the bonds, so a formally empty shell has one too.", "In our tests against measurement (in arXiv:1505.05245 and arXiv:2007.11150), r²SCAN put the d states of Zn and Cd 1.6 to 3.2 eV too high.", "Energies are from the Fermi level, and states are counted down to −12 eV, or −17 for Y 4d and Zn 3d. A shell may have gaps between its marks, so its centre is a mean and needn't be a level. Weight in a distant band can pull a mark far out, and the centre too.", "Densities of states are of both spins, and are converged to about 5%, except beside narrow peaks and in dips. Those at the Fermi level are averaged over about 0.1 eV, so beside a steep edge they take in its tail.", "The rest of the states lies in shells that aren't named, such as most elements' outer s, or in no orbital, as between the atoms. Most metals' empty p shells aren't projected on, so their neighbours' counts and shares take in part of that weight.", "The d shell of Y is wide enough to take in part of the neighbours' states, so its weight in the filled states and at the Fermi level can be too high."], "caution": "The crystal's structure or ground state is in some doubt; see the notes after the results.", "values": {"filled_shells": {"Y 4d": {"electrons_per_atom": 2.1, "centre_eV": -1.26, "lower_mark_eV": -3.5, "upper_mark_eV": -0.2}, "Pd 4d": {"electrons_per_atom": 9.2, "centre_eV": -3.41, "lower_mark_eV": -3.6, "upper_mark_eV": -3.0}, "Zn 3d": {"electrons_per_atom": 9.9, "centre_eV": -7.07, "lower_mark_eV": -7.1, "upper_mark_eV": -7.0}}, "states_at_the_fermi_level_per_eV_per_atom": 0.99, "mean_states_per_eV_per_atom_in_ranges_from_the_fermi_level": {"−1.5 to 0 eV": 0.86, "−0.3 to 0 eV": 1.0, "0 to 0.3 eV": 0.87, "0 to 1.5 eV": 1.03}, "shares_at_the_fermi_level_percent": {"Y 4d": 77, "Pd 4d": 4, "the rest": 20}, "states_at_the_fermi_level_per_eV_per_atom_of_its_element": {"Y 4d": 1.04, "Pd 4d": 0.19, "Zn 3d": 0.018}}, "structure": {"cell": {"a": 17.696, "b": 5.137, "c": 6.819, "beta": 106.4}, "sites": [["Y", "4i", 0.0924, 0, 0.4584], ["Y", "4i", 0.171, 0, 0.9802], ["Y", "4i", 0.3, 0, 0.6764], ["Y", "4i", 0.4649, 0, 0.2144], ["Pd", "4i", 0.3148, 0, 0.279], ["Zn", "2a", 0, 0, 0]], "relaxed_in": "r²SCAN", "starting_structure": "a calculated one from the Alexandria database"}, "ground_state": {"method": "r²SCAN", "program": "our DFT code", "energy_above_hull_meV_per_atom": 45, "magnetic_order": "ferromagnetic"}, "notes_on_the_results": {"notes": ["Within 1.5 eV of the Fermi level the density of states, per eV and atom and averaged over about 0.1 eV, is highest (1.79) at +1.40 eV. Within 1.5 eV of the Fermi level it is lowest (0.42) at −1.35 eV.", "The remaining notes are on the crystal's structure and ground state.", "DFT often gives a metal weak moments that the real one lacks, so this one's may not be real."]}, "run_times": {"this_property": ["Our DFT code, r²SCAN single point with density of states (11 atoms, 294 k-points, 1,960-point k-mesh for the density of states, spin-polarised): 3.3 min on 16 vCPUs (AMD EPYC)."]}}